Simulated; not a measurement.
{"formula": "ScMg3Ag2", "space_group": "Pmc2_1", "property": "optical response and colour of a metal", "method": {"name": "r²SCAN", "program": "dft", "known_error": "In our tests on 21 metals, its reflectance near 633 nm missed the measured one by 4 percentage points in the median, but by 19 to 28 in copper, TiN and AuAl₂, and in an earlier test by 38 in VN."}, "notes": ["The spectrum is that of independent particles, without local fields or spin–orbit coupling. The free electrons' damping isn't calculated, but taken as 0.1 eV. The transitions between bands are smeared by 0.1 eV, and their lifetimes, which would smooth peaks and dips, are left out.", "A reflectance is a flat surface's at normal incidence, and the colour is that of its mirror reflection in daylight. They and ε are means over polarisations. The film is free-standing and has that mean ε, and the sunlight is AM1.5G. The sphere is far smaller than the wavelength, and a value for a range is a mean over photon energy.", "r²SCAN puts the filled d bands of Ag too high, so any transitions from them begin too low, in a true metal by some tenths of an eV.", "The lowest plasmon is taken as the first energy at which ε₁ rises through zero with an ε₂ under 2, or under 5 if that zero is sharp. The strongest peak of energy loss can lie far higher. Over 8 eV ε₁ often grazes zero, so the plasmon can be many eV wide, and another zero could have counted. Its energy hasn't been tested against measurement."], "values": {"unscreened_plasma_energy_of_free_electrons_eV": 3.51, "least_unscreened_plasma_energy_over_polarisations_eV": 2.61, "polarisation_of_plasmon_and_onset": "along a", "lowest_plasmon_eV": 11.23, "interband_onset_eV": null, "reflectance_percent": {"450 nm": 65, "550 nm": 66, "633 nm": 69, "650 nm": 70}, "permittivity_at_633_nm": {"ε1": -13, "ε2": 17}, "interband_ε2": {"0.5 eV": 117, "0.75 eV": 60, "1 eV": 49, "1.25 eV": 40, "1.5 eV": 27, "2 eV": 17, "3 eV": 9.3, "5 eV": 2.5}, "plasmonic_quality_−ε1/ε2_at_633_nm": 0.78, "colour_CIELAB": {"L*": 86, "a*": 1, "b*": 2, "C*": 2}, "sunlight_absorbed_by_an_opaque_piece_percent": 29, "daylight_through_a_10_nm_film_percent": 25, "width_of_hyperbolic_range_eV": 0.0, "absorption_of_a_small_sphere_in_water_um2_per_um3": {"400 to 700 nm": 17, "700 to 1350 nm": 3.7}, "mean_interband_ε2_from_800_to_2500_nm": 52}, "structure": {"cell": {"a": 4.574, "b": 8.532, "c": 6.216}, "sites": [["Sc", "2a", 0, 0.0496, 0], ["Mg", "2a", 0, 0.3096, 0.3716], ["Mg", "2b", 0.5, 0.1985, 0.7002], ["Mg", "2b", 0.5, 0.4402, 0.0804], ["Ag", "2a", 0, 0.3694, 0.8126], ["Ag", "2b", 0.5, 0.1229, 0.267]], "relaxed_in": "r²SCAN", "starting_structure": "a calculated one from the Alexandria database"}, "ground_state": {"method": "r²SCAN", "program": "dft", "energy_above_hull_meV_per_atom": 24, "magnetic_order": "none"}, "notes_on_the_results": {"notes": ["The free electrons' plasma energy is 3.51 eV (4.2 along a, 2.6 along b and 3.6 along c). The plasmon is given for light polarised along a, where the crystal conducts best. With the transitions between bands, the lowest plasmon lies at 11.23 eV, where that polarisation's ε₁ rises through zero and ε₂, with the free electrons' part, is 0.69.", "Up to 8 eV, the mean ε₂ of the transitions between bands has a local peak of 3.3 at 5.4 eV. For light polarised along a, the ε₂ of the transitions between bands is already over 1 at 0.3 eV, the lowest energy that is looked at, so no onset is given. A clear window, in which it stays under 1 just above the plasmon, is looked for only where the plasmon lies under 5 eV.", "At 633 nm, depending on the polarisation, it reflects 64% along a, 69% along b and 74% along c, a contrast of 10 points.", "Between 0.5 and 5 eV, a small sphere of it in water absorbs with its most prominent peak at 4.86 eV, where its cross-section for each volume is 193 μm² per μm³ and ε is −3.0 + 2.3i for the polarisation that absorbs most. The sphere's plasmon needs ε₁ near −3.5 and a small ε₂."]}, "run_times": {"this_property": ["r²SCAN single point with independent-particle optics (12 atoms, 240 k-points, 60-point k-mesh for the optics, 161 bands, k·p interpolation between the k-points): 67 s on 4 vCPUs (AMD EPYC)."]}}